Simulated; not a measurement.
{"formula": "Lu2Ge2O7", "space_group": "P4_12_12", "property": "band gap under pressure", "method": {"name": "r²SCAN, from cells of slightly less and more volume with the shape and atoms relaxed, at 0 K", "program": "dft", "known_error": "In our tests of r²SCAN on nine mostly stiff crystals without moments, the gap's dE/d ln V was on average 1.0 eV from the measured one and its dE/dP 7 meV per GPa, though a soft crystal's error per GPa can be many times that."}, "notes": ["The remaining notes are on the crystal's structure and ground state.", "A real form can lie above another if it is made at high pressure or temperature. DFT can also misrank two forms, as r²SCAN puts rutile above anatase, and hcp Co above bcc.", "The gap in r²SCAN is typically 20 to 30% too narrow, by our tests."], "values": {"gap_slope_with_pressure_meV_per_GPa": 28.9, "gap_slope_with_log_volume_eV": -4.55, "least_direct_gap_slope_with_log_volume_eV": -4.55, "hydrostatic_bulk_modulus_GPa": 157}, "structure": {"cell": {"a": 6.726, "c": 12.235}, "sites": [["Lu", "8b", 0.1271, 0.3559, 0.1143], ["Ge", "8b", 0.101, 0.1496, 0.6322], ["O", "4a", 0.8045, 0.8045, 0], ["O", "8b", 0.0362, 0.0783, 0.871], ["O", "8b", 0.0646, 0.6624, 0.1793], ["O", "8b", 0.1429, 0.3216, 0.2938]], "relaxed_in": "r²SCAN", "starting_structure": "a calculated one from the Materials Project"}, "ground_state": {"method": "r²SCAN", "program": "dft", "energy_above_hull_meV_per_atom": 18, "band_gap_eV": 4.41, "magnetic_order": "none"}, "notes_on_the_results": {"notes": ["With 2% less and more volume (steps of 0.02 in ln V), and the shape and atoms relaxed, the pressure changes by +3.27 and −3.02 GPa, which is a bulk modulus of 157 GPa. Each 1% of volume changes a by 0.34% and c by 0.33%.", "The r²SCAN gap changes by +88 meV when squeezed and by −94 meV when stretched, so dE/d ln V is −4.55 eV and dE/dP is 28.9 meV per GPa.", "The gap stays direct, so the least direct gap has nearly the same slope.", "The remaining notes are on the crystal's structure and ground state.", "The crystal lies 18 meV per atom above another structure of this formula, one built by analogy with a form of Ho₂Ge₂O₇, in space group Fd-3m."]}, "run_times": {"this_property": ["r²SCAN relaxation in a fixed cell, 5 runs (44 atoms, 64 k-points): from 33 s (2 steps) to 74 s (5 steps) on 16 vCPUs (AMD EPYC), summing to 4.2 min.", "r²SCAN single point with band energies, 3 runs (44 atoms, 16 k-points, bands at 21 k-points): 18 to 20 s each on 16 vCPUs (AMD EPYC), summing to 57 s.", "Together these used 83 vCPU-minutes."]}}